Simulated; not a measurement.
{"formula": "LiNpNSe", "space_group": "R-3m", "property": "band gap", "method": {"name": "HSE06, without phonons or spin–orbit coupling", "program": "dft", "known_error": "We have no test on such magnets, and in our tests on four magnetic dioxides of actinides HSE06 missed the measured gap by 0.3 eV on average."}, "notes": ["HSE06's band edges were sought on its k-mesh, at points where the ground state's bands lie at or near their edges, and where its own levels pointed to a narrower gap. So a place that symmetry doesn't fix is usually taken from those bands, and is only rough.", "Spin–orbit coupling, which is left out, splits a partly filled f shell, and may change this gap markedly.", "Coordinates of k are in the reciprocal axes of the conventional cell.", "The remaining notes are on the crystal's structure and ground state.", "A partly filled 5f shell has several states in r²SCAN, and a calculation can end in one that is up to 0.1 eV per atom above the lowest, with another gap and another ranking of the magnetic orders.", "The ground state's moments on neptunium are the spins alone, without the orbital moments that spin–orbit coupling brings. The real moments on neptunium, and their order, may be quite different, or they may vanish.", "r²SCAN puts the filled 5f levels of neptunium too high and the empty ones too low, so the real gap may be much wider than r²SCAN's.", "r²SCAN can choose the wrong magnetic order, or give one to a crystal that really has none."], "structure": {"cell": {"a": 3.904, "c": 31.591}, "sites": [["Li", "6c", 0, 0, 0.1938], ["Np", "6c", 0, 0, 0.378], ["N", "6c", 0, 0, 0.3054], ["Se", "6c", 0, 0, 0.1104]], "relaxed_in": "r²SCAN", "starting_structure": "a calculated one from the Alexandria database"}, "values": {"band_gap_eV": 1.88, "gap_type": "direct", "valence_top_at": "near k = (0.33, 0.34, 0.25)", "conduction_bottom_at": "near k = (0.33, 0.34, 0.25)", "least_direct_gap_eV": 1.88, "band_gap_with_spin_orbit_eV": null}, "ground_state": {"method": "r²SCAN", "program": "dft", "energy_above_hull_meV_per_atom": 37, "band_gap_eV": 0.7, "band_gap_with_spin_orbit_eV": 0.54, "magnetic_order": "antiferromagnetic"}, "notes_on_the_results": {"notes": ["HSE06 with spin–orbit coupling isn't set up here for magnets. The change that the coupling makes in r²SCAN would leave a gap of 1.72 eV, but what it does to this partly filled shell there needn't hold in HSE06."]}, "run_times": {"this_property": ["HSE06 single point with band energies, 2 runs (8 atoms, 64 k-points, bands at 3 k-points, spin-polarised): 2.3 to 4.0 min each on 16 vCPUs (Intel Xeon).", "PBEsol+U single point, 2 runs (8 atoms, 25 k-points, spin-polarised): 8 to 13 s each on 4 vCPUs (Intel Xeon).", "PBEsol+U search for the lowest filling of the orbitals (8 atoms, 25 k-points, spin-polarised, light settings): 32 s on 4 vCPUs (Intel Xeon).", "Together these used 1.7 vCPU-hours."]}}